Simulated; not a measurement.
{"material": "P6₃mc MoN(10-10) on Fm-3m LaH₂(110)", "family": "joints between two conductors", "design": {"substrate": "LaH2", "film": "MoN", "fit": 1}, "method": "One abrupt interface between two stoichiometric slabs in vacuum, at 0 K, with the film strained to the substrate. Indices are on the axes of each space group's standard setting. Each crystal was relaxed beforehand in r²SCAN+rVV10 in VASP. The learned potential PET-MAD ranked its faces and endings, and with D3 chose the arrangement, and but for magnetic metals and some other magnets set the film's thinning and inner displacements and each slab's far face, which DFT holds as they are. r²SCAN+rVV10 in our DFT code (PAW, 480 eV, dipole correction) relaxed up to 6 Å on each side of the interface, and the same atoms of each slab alone, for up to three pairs of endings. The values are those of the pair with the highest work of separation less the cost of its two cuts, which is the potential's less what the bare slabs gain in DFT.", "check_against_measurements": {"summary": "The works were compared with published values for 30 pairs. The 6 pairs of solid elements, whose values rest on estimated surface energies, were 0.27 J/m² off (root mean square), but the 24 of a metal on a carbide, nitride or boride, mostly measured as liquid drops and then raised by 28% (the median by which the solid metals' calculated surface energies exceed their liquids' measured surface tensions), were 1.3 J/m² too high on average, and their differences hardly beat predicting none (1.15 against 1.26 J/m²). The work functions of 41 faces, nearly all of elements, were 0.31 eV off, and 0.11 eV too low on average. Works between other compounds, and the distance, are unchecked. About a fifth of the library was added after this comparison: most of its magnets, ordered alloys and semimetals, every crystal of over 24 atoms, and those with Pr, Nd or a noble gas.", "properties": {"work of separation": {"bar": "missed, with an error in a change of 1.18 J/m², against a bar of 0.45 and 1.44 for predicting no change", "least_change_taken_as_resolved": "1.45 J/m²"}, "contact potential": {"bar": "missed, with an error in a change of 0.41 eV, against a bar of 0.30 and 0.82 for predicting no change", "least_change_taken_as_resolved": "0.45 eV"}}}, "warnings": ["Nothing tests how far the two crystals would react in time, or whether this interface could be grown. Other faces, endings or oxygen contents can give very different values."], "substrate": {"formula": "LaH2", "space_group": "Fm-3m", "lattice_lengths_A": [5.651, 5.651, 5.651], "face": "(110)", "cells_in_the_ending": 1, "outer_planes_before_relaxing": "LaH₂, LaH₂ at 2.0 Å", "on_the_relaxed_bare_face": "each element's outermost atom lies at a depth of 0.0 Å for H and 0.2 Å for La", "bare_work_function_eV": 1.74}, "film": {"formula": "MoN", "space_group": "P6_3mc", "lattice_lengths_A": [5.733, 5.733, 5.637], "face": "(10-10)", "cells_in_the_ending": 1, "outer_planes_before_relaxing": "N₂, Mo₄ at 0.8 Å, N₂ at 1.7 Å, N₂ at 2.5 Å", "on_the_relaxed_bare_face": "each element's outermost atom lies at a depth of 0.0 Å for N and 0.7 Å for Mo", "note": "The lattice lengths are the unstrained crystal's, and the bare levels the strained film's.", "bare_work_function_eV": 4.4}, "fit": "2 cells of MoN(10-10) on 3 of LaH₂(110), with [0001] along [001], in 67.7 Å² and 150 atoms; the film is strained by +4.5% and +0.2% in the plane and −1.6% along its normal", "values": {"work_of_separation_J_per_m2": 1.93, "shortest_distance_across_A": 2.31, "contact_potential_eV": 2.66}, "standard_errors": {"contact_potential_eV": 0.03}, "definitions": {"work_of_separation_J_per_m2": "The energy to part the interface into two relaxed slabs, with the film still strained.", "shortest_distance_across_A": "The shortest distance between an atom of the substrate and one of the film.", "contact_potential_eV": "The film's work function less the substrate's, on the bare faces that join.", "standard_errors": "Rough allowances for tied endings, a field in a slab, charge in r²SCAN's bands or a semimetal's gap on the k-mesh. They aren't statistical, and leave out the method's own error."}, "search": ["the learned potential PET-MAD, with D3's dispersion, relaxed 32 placings of 2 pairs of endings, and has a work of separation of 2.03 J/m² for this one", "LaH₂ ends, before relaxing and in one cell of its face, in LaH₂, LaH₂ at 2.0 Å", "MoN ends, before relaxing and in one cell of its face, in N₂, Mo₄ at 0.8 Å, N₂ at 1.7 Å, N₂ at 2.5 Å"], "other_endings": ["in the same DFT with MoN ending in another arrangement of the same planes, which ranks 0.03 J/m² behind: contact potential +2.60 eV and work of separation 1.93 J/m², with a bare work function of 4.34 eV for MoN and N–La nearest across (its joined cell's furthest atom, of H, moved 0.46 Å)", "another pair of endings ties with the first, in this ranking or in the potential's alone, so its values could have come first"], "bonding": "shortest distance across 2.31 Å (N–La, the film's atom first); contacts within 1.17 times their covalent radii and 0.7 Å of both atoms' shortest: N–La 7.4 per nm² at 2.31–2.79 Å", "structure": {"cell_A": [[0.0, 5.651, 0.0], [-11.987, 0.0, 0.0], [0.0, 0.0, 40.32]], "symbols": "La H H La H H La H H La H H La H H La H H La H H La H H La H H La H H La H H La H H La H H La H H La H H La H H La H H La H H N N Mo Mo Mo Mo N N N N Mo Mo Mo Mo N N N N Mo Mo Mo Mo N N N N Mo Mo Mo Mo N N N N Mo Mo Mo Mo N N N N Mo Mo Mo Mo N N N N Mo Mo Mo Mo N N N N Mo Mo Mo Mo N N N N Mo Mo Mo Mo N N N N Mo Mo Mo Mo N N N N Mo Mo Mo Mo N N N N Mo Mo Mo Mo N N", "substrate_atoms": 54, "positions_from_the_learned_potential_A": [[-5.99, 2.83, 7.49], [-7.99, 4.14, 7.26], [-7.99, 1.51, 7.25], [-7.99, 0.0, 9.23], [-6.0, 1.39, 9.28], [-6.0, 4.27, 9.28], [-5.99, 2.83, 11.27], [-8.0, 4.26, 11.27], [-7.99, 1.4, 11.27], [-7.99, 0.0, 13.25], [-6.0, 1.41, 13.28], [-6.0, 4.25, 13.28], [-5.97, 2.83, 15.3], [-7.99, 4.22, 15.28], [-7.98, 1.45, 15.27], [-7.97, 0.0, 17.29], [-5.97, 1.33, 17.11], [-5.98, 4.31, 17.16], [-1.99, 2.83, 7.49], [-4.0, 4.14, 7.26], [-3.99, 1.51, 7.25], [-4.0, 0.0, 9.23], [-2.01, 1.39, 9.28], [-2.0, 4.27, 9.28], [-2.0, 2.83, 11.27], [-4.0, 4.26, 11.27], [-4.0, 1.4, 11.27], [-4.0, 0.0, 13.25], [-2.0, 1.39, 13.25], [-2.0, 4.26, 13.25], [-1.99, 2.83, 15.25], [-3.99, 4.25, 15.28], [-3.99, 1.42, 15.26], [-3.91, 0.0, 17.5], [-1.99, 1.3, 16.97], [-1.99, 4.3, 17.02], [-9.99, 2.83, 7.49], [-0.0, 4.14, 7.26], [-11.99, 1.51, 7.25], [-0.0, 0.0, 9.23], [-10.0, 1.39, 9.28], [-9.99, 4.27, 9.28], [-9.99, 2.83, 11.27], [-0.0, 4.26, 11.27], [-0.0, 1.4, 11.27], [-11.97, 0.0, 13.25], [-9.99, 1.41, 13.28], [-9.98, 4.24, 13.28], [-9.99, 2.83, 15.31], [-11.98, 4.24, 15.28], [-11.98, 1.41, 15.27], [-0.06, 5.64, 17.48], [-10.0, 1.32, 17.12], [-9.99, 4.3, 17.19], [-3.43, 2.94, 33.07], [-6.42, 2.79, 33.07], [-1.8, 4.16, 32.37], [-5.03, 4.19, 32.33], [-4.8, 1.57, 32.37], [-2.03, 1.54, 32.34], [-3.43, 5.63, 31.87], [-6.43, 0.1, 31.87], [-1.96, 2.92, 30.79], [-4.96, 2.8, 30.79], [-3.37, 1.4, 30.13], [-6.54, 1.45, 30.01], [-6.37, 4.33, 30.13], [-3.54, 4.28, 30.0], [-1.96, 5.63, 29.27], [-4.95, 0.1, 29.27], [-0.46, 2.99, 28.4], [-3.46, 2.74, 28.4], [-4.78, 4.29, 27.61], [-2.12, 4.27, 27.59], [-1.78, 1.44, 27.61], [-5.12, 1.47, 27.59], [-0.44, 5.55, 26.82], [-3.46, 0.18, 26.81], [-4.97, 2.92, 25.94], [-1.97, 2.81, 25.93], [-6.38, 1.43, 25.28], [-3.55, 1.47, 25.04], [-3.42, 4.3, 25.29], [-6.52, 4.26, 25.03], [-4.96, 5.63, 24.37], [-1.96, 0.11, 24.38], [-3.47, 2.99, 23.51], [-6.46, 2.74, 23.49], [-1.82, 4.28, 22.75], [-5.09, 4.23, 22.68], [-4.82, 1.44, 22.74], [-2.08, 1.49, 22.7], [-3.44, 5.58, 21.98], [-6.44, 0.15, 21.95], [-2.02, 2.96, 20.95], [-5.0, 2.77, 20.96], [-3.37, 1.38, 20.45], [-6.68, 1.41, 20.35], [-6.34, 4.35, 20.41], [-3.66, 4.3, 20.38], [-2.01, 5.63, 19.51], [-4.99, 0.16, 19.62], [-9.42, 2.94, 33.07], [-0.43, 2.79, 33.07], [-7.79, 4.16, 32.37], [-11.02, 4.19, 32.33], [-10.8, 1.57, 32.37], [-8.03, 1.54, 32.34], [-9.43, 5.63, 31.87], [-0.44, 0.1, 31.87], [-7.95, 2.92, 30.79], [-10.95, 2.8, 30.79], [-9.37, 1.4, 30.13], [-0.55, 1.45, 30.01], [-0.38, 4.33, 30.13], [-9.54, 4.28, 30.0], [-7.95, 5.63, 29.27], [-10.95, 0.1, 29.27], [-6.46, 2.99, 28.4], [-9.45, 2.74, 28.4], [-10.78, 4.29, 27.61], [-8.12, 4.27, 27.59], [-7.78, 1.44, 27.61], [-11.11, 1.47, 27.59], [-6.44, 5.55, 26.82], [-9.45, 0.18, 26.81], [-10.96, 2.92, 25.94], [-7.96, 2.81, 25.93], [-0.38, 1.43, 25.28], [-9.54, 1.47, 25.04], [-9.42, 4.3, 25.29], [-0.52, 4.26, 25.03], [-10.95, 5.63, 24.37], [-7.96, 0.11, 24.36], [-9.44, 2.99, 23.49], [-0.45, 2.74, 23.5], [-7.81, 4.28, 22.72], [-11.06, 4.24, 22.67], [-10.81, 1.45, 22.73], [-8.07, 1.5, 22.65], [-9.44, 5.57, 21.94], [-0.45, 0.15, 21.98], [-8.0, 2.96, 20.96], [-11.01, 2.78, 20.97], [-9.35, 1.41, 20.41], [-0.69, 1.41, 20.38], [-0.4, 4.34, 20.45], [-9.72, 4.34, 20.33], [-8.02, 5.55, 19.62], [-11.04, 0.17, 19.62]], "relaxed_positions_A": [[-5.99, 2.83, 7.49], [-7.99, 4.14, 7.26], [-7.99, 1.51, 7.25], [-7.99, 0.0, 9.23], [-6.0, 1.39, 9.28], [-6.0, 4.27, 9.28], [-5.99, 2.83, 11.27], [-8.0, 4.26, 11.27], [-7.99, 1.4, 11.27], [-7.99, 0.0, 13.22], [-6.0, 1.4, 13.27], [-6.0, 4.25, 13.27], [-5.98, 2.82, 15.3], [-8.0, 4.19, 15.24], [-7.99, 1.44, 15.25], [-8.01, -0.04, 17.29], [-5.99, 1.22, 16.97], [-5.96, 4.41, 16.98], [-1.99, 2.83, 7.49], [-4.0, 4.14, 7.26], [-3.99, 1.51, 7.25], [-4.0, 0.0, 9.23], [-2.01, 1.39, 9.28], [-2.0, 4.27, 9.28], [-2.0, 2.83, 11.27], [-4.0, 4.26, 11.27], [-4.0, 1.4, 11.27], [-4.01, 0.0, 13.22], [-2.0, 1.38, 13.24], [-2.0, 4.28, 13.24], [-2.0, 2.84, 15.23], [-4.0, 4.25, 15.26], [-3.99, 1.42, 15.25], [-3.92, 0.03, 17.43], [-1.99, 1.25, 16.83], [-2.0, 4.42, 16.86], [-9.99, 2.83, 7.49], [-0.0, 4.14, 7.26], [-11.99, 1.51, 7.25], [-0.0, 0.0, 9.23], [-10.0, 1.39, 9.28], [-9.99, 4.27, 9.28], [-9.99, 2.83, 11.27], [-0.0, 4.26, 11.27], [-0.0, 1.4, 11.27], [-11.98, 0.0, 13.22], [-9.98, 1.4, 13.27], [-9.99, 4.25, 13.27], [-10.01, 2.82, 15.29], [-11.99, 4.25, 15.26], [-12.01, 1.42, 15.25], [-0.07, 5.66, 17.43], [-10.02, 1.17, 16.89], [-10.04, 4.37, 17.03], [-3.45, 2.93, 33.08], [-6.45, 2.78, 33.08], [-1.82, 4.16, 32.38], [-5.05, 4.19, 32.34], [-4.83, 1.56, 32.38], [-2.06, 1.53, 32.35], [-3.46, 5.63, 31.88], [-6.46, 0.09, 31.88], [-1.99, 2.92, 30.8], [-4.98, 2.8, 30.8], [-3.4, 1.39, 30.14], [-6.57, 1.45, 30.02], [-6.4, 4.33, 30.14], [-3.57, 4.27, 30.02], [-1.98, 5.63, 29.28], [-4.98, 0.1, 29.28], [-0.49, 2.98, 28.41], [-3.48, 2.74, 28.41], [-4.81, 4.29, 27.62], [-2.15, 4.26, 27.6], [-1.81, 1.43, 27.62], [-5.14, 1.46, 27.6], [-0.47, 5.54, 26.83], [-3.48, 0.18, 26.82], [-4.99, 2.92, 25.95], [-1.99, 2.81, 25.94], [-6.4, 1.43, 25.29], [-3.58, 1.47, 25.05], [-3.45, 4.29, 25.3], [-6.54, 4.26, 25.04], [-4.99, 5.63, 24.36], [-1.99, 0.1, 24.37], [-3.43, 2.97, 23.5], [-6.42, 2.75, 23.49], [-1.8, 4.26, 22.71], [-5.05, 4.27, 22.66], [-4.8, 1.46, 22.7], [-2.06, 1.45, 22.67], [-3.4, 5.6, 21.94], [-6.41, 0.12, 21.93], [-2.03, 2.97, 20.98], [-5.02, 2.76, 20.98], [-3.38, 1.44, 20.39], [-6.71, 1.42, 20.38], [-6.34, 4.31, 20.38], [-3.71, 4.28, 20.4], [-1.99, 5.72, 19.44], [-4.98, 0.08, 19.58], [-9.45, 2.93, 33.08], [-0.45, 2.78, 33.08], [-7.82, 4.16, 32.38], [-11.05, 4.19, 32.34], [-10.82, 1.56, 32.38], [-8.05, 1.53, 32.35], [-9.45, 5.63, 31.88], [-0.46, 0.09, 31.88], [-7.98, 2.92, 30.8], [-10.98, 2.8, 30.8], [-9.39, 1.39, 30.14], [-0.57, 1.45, 30.02], [-0.41, 4.33, 30.14], [-9.56, 4.27, 30.02], [-7.98, 5.63, 29.28], [-10.97, 0.1, 29.28], [-6.49, 2.98, 28.41], [-9.48, 2.74, 28.41], [-10.8, 4.29, 27.62], [-8.14, 4.26, 27.6], [-7.8, 1.43, 27.62], [-11.14, 1.46, 27.6], [-6.46, 5.54, 26.83], [-9.48, 0.18, 26.82], [-10.99, 2.92, 25.95], [-7.99, 2.81, 25.94], [-0.41, 1.43, 25.29], [-9.57, 1.47, 25.05], [-9.44, 4.29, 25.3], [-0.55, 4.26, 25.04], [-10.98, 5.64, 24.36], [-7.99, 0.09, 24.37], [-9.42, 2.97, 23.5], [-0.42, 2.75, 23.49], [-7.79, 4.27, 22.71], [-11.04, 4.27, 22.65], [-10.78, 1.46, 22.7], [-8.05, 1.46, 22.64], [-9.41, 5.59, 21.92], [-0.42, 0.13, 21.93], [-8.01, 2.96, 21.0], [-11.01, 2.77, 20.99], [-9.36, 1.45, 20.38], [-0.75, 1.42, 20.37], [-0.39, 4.27, 20.4], [-9.74, 4.32, 20.34], [-7.98, 5.62, 19.6], [-11.0, 0.08, 19.57]], "largest_force_eV_per_A": 0.011}, "run_times": ["structure search with the learned potential PET-MAD and D3 (150 atoms): 281 s on 16 vCPUs (AMD EPYC).", "r²SCAN+rVV10 relaxation of a slab in our DFT code, 5 runs (54 to 150 atoms): 47 to 580 s each on 16 vCPUs (AMD EPYC).", "r²SCAN+rVV10 single point of a slab in our DFT code, 5 runs (54 to 150 atoms): 29 to 267 s each on 16 vCPUs (AMD EPYC)."]}